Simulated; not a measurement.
{"formula": "C15H13BrN2", "space_group": "P-1", "property": "band gap under pressure", "method": {"name": "r²SCAN+rVV10, from cells of slightly less and more volume with the shape and atoms relaxed, at 0 K", "program": "dft", "known_error": "In our tests of r²SCAN on nine mostly stiff crystals without moments, the gap's dE/d ln V was on average 1.0 eV from the measured one and its dE/dP 7 meV per GPa, though a soft crystal's error per GPa can be many times that."}, "notes": ["Its molecules, chains or layers are only weakly bound to one another, so the modulus, and any slope per GPa, is rough.", "The remaining notes are on the crystal's structure and ground state.", "In a crystal of molecules, the gap in r²SCAN+rVV10 was typically 35 to 45% narrower than by G₀W₀ in our tests."], "values": {"gap_slope_with_pressure_meV_per_GPa": -118, "gap_slope_with_log_volume_eV": 1.24, "least_direct_gap_slope_with_log_volume_eV": 1.17, "hydrostatic_bulk_modulus_GPa": 10.5}, "structure": {"cell": {"a": 8.887, "b": 9.065, "c": 9.06, "alpha": 72.43, "beta": 77.03, "gamma": 60.71}, "sites": [["C", "2i", -0.0003, 0.3431, 0.3643], ["C", "2i", 0.0672, 0.8607, 0.1757], ["C", "2i", 0.1009, 0.9299, 0.2747], ["C", "2i", 0.1874, 0.2172, 0.3271], ["C", "2i", 0.1871, 0.6973, 0.1522], ["C", "2i", 0.2522, 0.8357, 0.351], ["C", "2i", 0.2853, 0.8965, 0.4667], ["C", "2i", 0.288, 0.2001, 0.6418], ["C", "2i", 0.2956, 0.0669, 0.5898], ["C", "2i", 0.3283, 0.1595, 0.7932], ["C", "2i", 0.3505, 0.8958, 0.6808], ["C", "2i", 0.3379, 0.6, 0.2274], ["C", "2i", 0.376, -0.0084, 0.8876], ["C", "2i", 0.3908, 0.8578, 0.8323], ["C", "2i", 0.3693, 0.6698, 0.3269], ["H", "2i", 0.0518, 0.0671, 0.8805], ["H", "2i", 0.0358, 0.5359, 0.7242], ["H", "2i", -0.0173, 0.3723, 0.4772], ["H", "2i", 0.0044, 0.056, 0.2952], ["H", "2i", 0.0898, 0.7081, 0.6323], ["H", "2i", 0.2044, 0.1738, 0.2219], ["H", "2i", 0.251, 0.3296, 0.5691], ["H", "2i", 0.2709, 0.2798, 0.3069], ["H", "2i", 0.3211, 0.2598, 0.8402], ["H", "2i", 0.3998, -0.0342, 1.007], ["H", "2i", 0.4283, 0.7292, 0.9066], ["H", "2i", 0.4313, 0.4721, 0.2102], ["H", "2i", 0.4866, 0.5945, 0.386], ["N", "2i", 0.2531, 0.0645, 0.4537], ["N", "2i", 0.3456, 0.7919, 0.6003], ["Br", "2i", 0.1469, 0.6075, 0.0079]], "relaxed_in": "r²SCAN+rVV10", "starting_structure": "a measured one from the Crystallography Open Database"}, "ground_state": {"method": "r²SCAN+rVV10", "program": "dft", "energy_above_hull_meV_per_atom": 206, "band_gap_eV": 3.27, "magnetic_order": "none"}, "notes_on_the_results": {"notes": ["With 2% less and more volume (steps of 0.02 in ln V), and the shape and atoms relaxed, the pressure changes by +0.23 and −0.19 GPa, which is a bulk modulus of 10.5 GPa. Each 1% of volume changes a by 0.26%, b by 0.35% and c by 0.39%, and the angles too.", "The r²SCAN+rVV10 gap changes by −25 meV when squeezed and by +25 meV when stretched, so dE/d ln V is 1.24 eV and dE/dP is −118.4 meV per GPa.", "The least direct gap changes by −23 meV when squeezed and by +23 meV when stretched, so its dE/d ln V is 1.17 eV and its dE/dP is −112.3 meV per GPa.", "The remaining notes are on the crystal's structure and ground state.", "Its volume ends 7% smaller than in the measured structure from which it began. The calculation leaves out thermal and zero-point expansion."]}, "run_times": {"this_property": ["r²SCAN+rVV10 relaxation in a fixed cell, 11 runs (62 atoms, 64 k-points): from 62 s (5 steps) to 2.6 min (10 steps) on 16 vCPUs (Intel Xeon), summing to 19 min.", "r²SCAN+rVV10 single point with band energies, 3 runs (62 atoms, 3×3×3 k-mesh): from 31 s (bands at 53 k-points) to 39 s (bands at 63 k-points) on 16 vCPUs (Intel Xeon), summing to 1.7 min.", "Together these used 5.6 vCPU-hours."]}}